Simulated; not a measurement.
{"material": "amorphous Si₇₆Al₂₄ oxynitride with 18% N", "nominal_atomic_percent": {"Al": 8.81, "N": 11.39, "O": 51.91, "Si": 27.89}, "how_its_cells_were_made": "The learned potential PET-MAD-S 1.6 cooled 6 melts of about 99 atoms (starting temperature 4100 to 4400 K) at 90 to 97 K/ps, with its pressure corrected to DFT's, to 45% of their starting temperature, and then to 300 K in a few ps. VASP, in r²SCAN+rVV10 without spin, then relaxed each glass's atoms and volume at 0 K. Springs kept the hot anions from pairing. So fast a quench leaves more disorder than a real glass has, and the composition may really crystallise or unmix.", "cell": "Number 2 of 6. One cell's values scatter about the glass's.", "atoms_in_the_cell": {"Al": 9, "N": 11, "O": 51, "Si": 27}, "structure": {"method": "A learned potential's quench, last relaxed in r²SCAN+rVV10 by our DFT code.", "cubic_cell_side_angstrom": 10.893, "positions_angstrom": {"Al": [[4.91, 7.71, 3.49], [0.24, 3.38, 2.25], [8.29, 8.11, 7.67], [0.01, 6.97, 1.55], [7.39, 0.82, 0.79], [3.64, 0.95, 7.26], [5.24, 0.13, 3.04], [5.54, 5.52, 1.67], [7.81, 6.85, 10.76]], "N": [[4.57, 5.15, 6.66], [8.22, 8.57, 0.28], [7.53, 4.5, 7.01], [5.75, 0.22, 1.28], [6.84, 8.94, 6.74], [8.65, 5.34, 4.52], [1.86, 4.78, 10.57], [8.32, 10.68, 2.17], [10.77, 3.57, 4.08], [7.85, 6.68, 8.89], [4.13, 8.71, 0.69]], "O": [[4.46, 7.95, 7.25], [2.74, 1.71, 8.55], [2.77, 8.64, 3.02], [6.39, 6.6, 3.08], [9.84, 0.99, 3.99], [7.89, 5.26, 0.78], [4.12, 4.7, 0.55], [7.86, 8.14, 4.39], [0.5, 9.2, 5.8], [9.11, 9.29, 8.63], [3.51, 0.0, 10.36], [1.0, 0.85, 10.26], [1.68, 7.22, 1.15], [10.88, 1.74, 1.63], [10.81, 4.98, 8.78], [5.74, 3.95, 2.44], [8.26, 3.93, 9.49], [3.0, 2.32, 0.29], [7.8, 0.23, 10.09], [4.13, 6.66, 2.23], [0.97, 6.8, 7.07], [10.63, 5.45, 2.44], [3.92, 4.21, 8.9], [3.8, 6.78, 9.74], [10.27, 4.77, 6.44], [10.0, 10.25, 0.27], [6.27, 3.69, 4.94], [5.97, 6.74, 0.25], [10.38, 6.45, 10.85], [7.54, 2.1, 3.32], [4.07, 2.58, 6.65], [1.96, 4.35, 7.13], [5.08, 1.63, 3.84], [5.59, 9.38, 3.99], [9.02, 2.65, 5.81], [6.36, 6.34, 5.61], [1.6, 10.83, 4.09], [5.67, 8.74, 9.3], [7.94, 2.5, 0.76], [1.2, 10.26, 1.55], [2.57, 10.74, 6.48], [7.57, 10.81, 4.79], [0.41, 1.23, 5.95], [4.92, 10.7, 7.63], [1.95, 3.77, 2.22], [10.04, 8.31, 2.29], [4.0, 7.16, 4.82], [9.42, 7.55, 6.5], [10.22, 3.91, 0.34], [3.56, 10.84, 2.27], [0.18, 6.66, 4.64]], "Si": [[10.35, 2.15, 4.99], [3.41, 5.25, 10.0], [10.37, 5.28, 4.05], [4.64, 6.78, 6.19], [8.82, 4.25, 5.9], [2.17, 10.15, 2.81], [7.95, 5.12, 8.49], [9.07, 9.32, 1.54], [0.2, 5.09, 10.37], [8.34, 0.69, 3.56], [8.52, 3.86, 0.23], [6.09, 4.7, 6.12], [0.63, 5.24, 7.36], [6.1, 2.85, 3.55], [7.48, 6.57, 4.32], [6.99, 9.35, 5.1], [1.22, 10.7, 5.67], [0.29, 0.46, 0.75], [4.93, 7.79, 10.38], [8.67, 9.8, 10.05], [4.35, 10.44, 0.74], [3.05, 7.76, 1.65], [2.7, 3.79, 0.85], [5.45, 9.21, 7.71], [0.04, 7.64, 5.98], [2.55, 1.26, 10.04], [3.52, 3.92, 7.33]]}}, "density": {"method": "The volume that VASP's r²SCAN+rVV10 gave after the learned potential's quench.", "known_error": "It was 4% from the measured density (root mean square) in 45 oxide glasses and dense films.", "g_per_cm3": 2.53}, "thermal_conductivity": {"method": "Calculated by the harmonic theory of Allen and Feldman, in r²SCAN+rVV10 without spin, by our plane-wave PAW DFT code. That relaxed the cell's atoms again at its volume, to 0.003 eV/Å, and found its force constants by perturbation theory, at 500 eV and Γ. They were interpolated to 4×4×4 wavevectors, with the long-ranged forces of the Born charges. A mode's diffusivity sums its couplings to the others by the heat flux, and we gave that sum's delta function a Gaussian's standard deviation of 1.6 meV, which is four spacings of the lower half of the modes. The modes have Bose–Einstein statistics, and the structure is frozen at every temperature. Anharmonicity, the long free paths of sound waves, any electrons' heat and a film's interfaces are left out.", "known_error": "It usually reads low, and it failed its check on films. For about 55 bulk oxide glasses at room temperature, it gave a median 0.8 of the measured value, and 0.65 to 1.1 for eight in ten. About a quarter of those were measured as diffusivities, which we multiplied by our own heat capacities. For 19 oxide and nitride films the median was 0.8 too, but that range was 0.5 to 1.6, and it predicted the changes between one laboratory's films no better than assuming none. In–Zn and In–Ga–Zn oxides read 0.45 to 0.75, and no oxide of Hf or Zr could be checked. Other temperatures are nearly unchecked, and the cold values can be much lower still, as Si₃N₄'s was at 100 K.", "at_300_k_w_per_m_k": 1.01, "along_x_y_and_z_at_300_k_w_per_m_k": [0.932, 1.16, 0.953], "by_temperature_w_per_m_k": {"100 K": 0.451, "150 K": 0.666, "200 K": 0.82, "250 K": 0.932, "300 K": 1.01, "400 K": 1.13, "500 K": 1.2, "600 K": 1.24}}, "dielectric_response": {"method": "Perturbation theory in r²SCAN+rVV10 by our DFT code, on a shifted 2×2×2 mesh, with the ions' part from the harmonic modes at Γ. One soft mode can dominate that part in a cell.", "known_error": "These weren't themselves checked against measurements. In 356 oxide cells both constants were a median 2% above those of a method in VASP, whose static constant erred by about 25% against measured oxides. That one was 1.6 to 1.8 times too high for five of nine films with much La or Zr, and only 0.4 to 0.6 of the four highest measured constants, those of Nb₂O₅, SrTa₂O₆, LaLuO₃ and a bismuth borate.", "electronic_dielectric_constant": 2.57, "static_dielectric_constant": 5.72, "mean_born_charges_e": {"Al": 2.78, "N": -2.01, "O": -1.73, "Si": 3.15}}, "run_times": ["r²SCAN+rVV10 relaxation, perturbation theory with a field and Allen–Feldman sums in our DFT code (98 atoms): 367 s on 16 vCPUs (AMD EPYC)."]}